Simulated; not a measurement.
{"property": "core-level binding energies and their shifts (XPS)", "surface": "bare Ge(100), with buckled dimers (p(2×2))", "species": "O2 (oxygen), adsorbed whole. 2 of its O are each bonded to 1 Ge of the surface.", "structure_from": "r²SCAN+rVV10 in our DFT code relaxed it, after a search with a learned potential. It's the lowest structure found in which the adsorbate stays whole, but the search also met a lower product of a reaction. In that functional it lies at -1.68 eV from the clean slab and the free adsorbate.", "series": ["Core levels after adsorption of light diatomic gases on bare Ge(100), with buckled dimers (p(2×2)), changing the molecule", "Core levels after adsorption of oxidants on bare Ge(100), with buckled dimers (p(2×2)), changing the oxidant", "Core levels after adsorption of O2 on the bare (100) faces of group IV, changing the crystal", "Core levels after adsorption of O2 on Ge(100), changing how the surface is ended"], "slab": "The slab was cut from the bulk crystal, with 7 atomic layers and an H-capped back. The lowest 2 layers and their H are held. Here its cell has 56 Ge, 16 H and 2 O in all, on 1.28 nm², which makes 0.78 of the added species per nm². The p(2×2) buckling stands in for the real face's closely related c(4×2).", "definition": "A binding energy is the energy that takes one electron out of that atom's core shell, with the other electrons relaxed and the nuclei held, as in the main line of an X-ray photoelectron spectrum (XPS). It counts from the clean face's vacuum level, with the substrate's own lines held where they are on the clean face, as spectra are aligned in practice. A measured spectrum counts from the sample's Fermi level, and so lies several eV lower, so it's the distances between the lines here, the substrate's included, that compare with one. A shift is this line less the other, so that a positive one is a higher binding energy. Its initial-state part is the change in the depth of the shell's Kohn–Sham level without a hole, and its final-state part is the rest, which is negative where the hole is better screened. Satellites, multiplets and vibrations are left out.", "method": "Plane-wave PAW DFT in VASP 6.6.1, in r²SCAN, HSE06 and PBEsol, all on that one structure, with a cutoff of 450 eV, real-space projectors, Gaussian smearing of 0.05 eV, a shifted 2×2 mesh, and the Coulomb kernel cut off across the vacuum. The PAW files are Ge_d, H and O. Each energy is the difference of two self-consistent total energies, with and without the hole (ΔSCF). The hole is spherical and has no spin, and the rest of the core is frozen. The runs have no spin. The electron leaves the slab. Our own classical correction turns the thin slab, with a hole in every cell, into a thick solid with one hole. It treats the hole as a charge in a layered dielectric (after Komsa and Pasquarello, Phys. Rev. Lett. 110, 095505, 2013), whose permittivity is the slab's own answer to a field in r²SCAN. With a hole the bands' fillings are held, with few or no empty bands, so VASP's warnings of too few bands and of their order are expected. The energy is minimised until a step gains under 3 meV, or for at most 16 steps (twice, if those still gain over 30), in PBEsol from the ground state's orbitals, and then in each other functional from the last one's. That aims at the state which grows out of the ground state, though where the hole pulls an empty level down, electrons can drift into it. Ge's 3d shell is in the valence, so a hole in its 3p shell stands in for one in 3d. HSE06 took one point of that mesh, plus r²SCAN's change from there to the whole mesh. Charges are Bader's, from critic2, and count the hole's own. They're only a rough guide to a shift, since a hole makes its atom's basin swell, and the border between two atoms of one element moves easily. So a species' gain of Bader electrons overstates what the hole draws from the slab, most of all where its atom is bonded to the surface. A bond here is a distance within about 0.4 Å of the sum of two covalent radii.", "scale": "The calculation gives only differences, so each functional is made to match one measured line of each element, which no shift depends on: O 1s at 539.9 eV in H2O gas (as given by Ozaki et al., 2016); Ge 3d5/2 at 36.85 eV in GeH4 gas (our estimate from the unresolved doublet's 36.9 eV in Perry and Jolly, 1973, on a later calibration).", "known_errors": "Our lab check was on bare and ended faces of Si, Ge, diamond and SiC, small organic molecules on Si and Ge, and bare III–V faces. r²SCAN missed 31 measured shifts between two lines of one element in one sample by 0.12 eV on average, or 25% of their mean size (HSE06 by 0.12 eV and PBEsol by 0.14 eV), and by 0.6 at most, and had the right sign in 24 of the 25 of 0.2 eV or more. It missed 6 distances between lines of unlike elements by 0.17 eV on average, or 0.06% (HSE06 by 0.16 eV and PBEsol by 0.24 eV), and by 0.3 at most. In a change of those from one species or surface to another it missed by 0.23 eV, or 25% of the changes' mean size. That met our own marks. On the molecules by which we chose the PAW files, r²SCAN's shifts differed on average from those of all-electron PySCF, whose whole core relaxes, by 0.03 eV for O (2%; 8 molecules; 0.05 eV in the final-state part alone) and 0.04 eV for Ge (1%; 5 molecules; 0.10 eV in the final-state part alone). In tests on a few insulators and semiconductors, a line moved by 0.03 eV on average and 0.16 at most with the holes twice as far apart, at the same coverage (21 holes, in PBEsol); by 0.03 eV on average and 0.10 at most with a thicker slab (9 holes, in PBEsol); by 0.01 eV on average and 0.08 at most with a finer k-mesh (15 holes, in PBEsol); by 0.03 eV on average and 0.13 at most with a cutoff of 600 eV and exact projectors (9 holes, in r²SCAN). No shift of a surface species from a free molecule was checked against measurements, and such a one also has the error of the face's vacuum level. The lines are for this coverage, and include the field of the species in the other cells. In three PBEsol tests outside metals, a quarter of the coverage moved a line by 0.14 to 0.37 eV, or 14 to 27% of the species' change to the vacuum level. A line also depends on its structure: bonds 0.02 Å shorter moved one molecule's Hf 4f by 0.22 eV.", "substrate": {"about": "Its own lines are of a hole on one atom near the clean slab's middle, which is only 4 Å under its outermost atoms, moved by their initial-state shifts to the mean of that element's atoms there.", "binding_energy_eV": {"Ge 3d5/2": {"r²SCAN": 33.8, "HSE06": 33.82, "PBEsol": 33.82}}, "standard_deviation_of_those_atoms'_levels_in_r²SCAN_eV": {"Ge": 0.07}, "electronic_permittivity_in_the_slab's_middle_in_r²SCAN": 18.9, "change_of_the_vacuum_level_from_the_clean_face's_in_r²SCAN_eV": 0.5}, "lines": [{"line": "O 1s", "atom": "O1", "which_is": "O in O2, bonded to O, and to Ge of the surface", "atoms_like_it_with_itself": 2, "bond_lengths_ang": {"O": [1.47], "surface Ge": [1.87]}, "height_over_the_clean_face's_outermost_heavy_atom_ang": 1.2, "doubt": "Its energy was slow to settle, probably as electrons drifted into a level that the hole pulls down. So every functional's value may include some or all of that transfer, and a measured line may be split, or lie higher. ", "binding_energy_eV": {"r²SCAN": 535.71, "HSE06": 535.65, "PBEsol": 535.89}, "shifts": [{"from": "free H2O's O bonded to 2 H", "eV": {"r²SCAN": -4.19, "HSE06": -4.25, "PBEsol": -4.01}, "initial-state_part_in_r²SCAN_eV": 0.86, "final-state_part_in_r²SCAN_eV": -5.05}], "in_r²SCAN": {"bader_charge_without_and_with_the_hole_e": [-0.59, -0.35], "species'_gain_of_bader_electrons_with_the_hole": 0.53, "range_of_the_like_atoms'_initial-state_shifts_from_this_one_eV": [0.0, 0.07], "correction_for_the_hole's_images_already_included_eV": 2.26}}, {"line": "Ge 3d5/2", "atom": "Ge2", "which_is": "surface Ge bonded to 3 Ge, and to O of the species", "atoms_like_it_with_itself": 2, "bond_lengths_ang": {"Ge": [2.42, 2.44, 2.46], "species O": [1.87]}, "height_over_the_clean_face's_outermost_heavy_atom_ang": -0.6, "binding_energy_eV": {"r²SCAN": 33.89, "HSE06": 33.94, "PBEsol": 33.91}, "shifts": [{"from": "the substrate's own line", "eV": {"r²SCAN": 0.09, "HSE06": 0.11, "PBEsol": 0.09}, "initial-state_part_in_r²SCAN_eV": -0.06, "final-state_part_in_r²SCAN_eV": 0.15}], "in_r²SCAN": {"bader_charge_without_and_with_the_hole_e": [0.5, 0.28], "range_of_the_like_atoms'_initial-state_shifts_from_this_one_eV": [0.0, 0.18], "correction_for_the_hole's_images_already_included_eV": 2.1}}], "agreement_of_the_functionals": {"shifts_whose_sign_they_agree_on": 1, "shifts_whose_sign_they_disagree_on": 0, "other_shifts_within_0.1_eV_of_zero_in_one_or_more": 1, "their_mean_span": "0.13 eV, or 6% of the shifts' mean size"}, "clean_face's_top_atoms'_binding_energies_in_r²SCAN_eV": ["Ge bonded to 3 Ge, 0.0 Å deep: 33.29", "Ge bonded to 4 Ge, 1.6 Å deep: 33.65", "Ge bonded to 3 Ge, 0.8 Å deep: 33.86"], "structure": {"about": "In Å, with z along the outward normal. The atoms with lines are numbered, and the rest of the species and the slab's nearest atoms follow.", "cell_ang": [[11.313, 0.0, 0.0], [0.0, 11.313, 0.0], [0.0, 0.0, 21.0]], "atoms": ["O1 0.00 0.00 0.00", "Ge2 0.48 -0.29 -1.79", "O -0.75 1.27 -0.01", "Ge -1.19 1.46 -1.80", "Ge -0.61 -2.24 -2.78", "Ge 2.44 0.84 -2.75", "Ge -1.86 -0.78 -4.34", "Ge 1.01 2.07 -4.35"]}, "run_times": ["the ground state of a slab in VASP, in PBEsol and then r²SCAN, with its answer to a field (74 atoms): 1,184 s on 16 vCPUs (AMD EPYC).", "the ground state of a slab in VASP, in PBEsol and then r²SCAN and then HSE06 (74 atoms): 1,787 s on 16 vCPUs (AMD EPYC).", "a core hole of a slab in VASP, in PBEsol and then r²SCAN, 2 runs (74 atoms): 425 to 605 s each on 16 vCPUs (AMD EPYC).", "a core hole of a slab in VASP, in PBEsol and then r²SCAN and then HSE06, 2 runs (74 atoms): 1,184 to 2,095 s each on 16 vCPUs (AMD EPYC, Intel Xeon)."]}